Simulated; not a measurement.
{"formula": "SrGeIrO6", "space_group": "P-31c", "property": "magnetic ground state among collinear orders", "method": {"name": "r²SCAN", "program": "dft", "known_error": "On insulators without a U in our tests, it told rightly whether a magnet has a net moment or is an antiferromagnet in 124 of 135, missed measured ordered moments by 0.4 μB on average, and gave an order to 9 of 22 that really have none. Its competing phases and elements may have used one too. Put on one zero, their energies agreed within 0.13 meV per atom in nine of ten, but about one magnetic run in fifty ended in another state."}, "notes": ["The moments are spins alone, and a site's is that within a sphere whose radius is about 0.4 of its atom's shortest bond. That holds only a third to three quarters of a 4d or 5d ion's spin.", "The values with spin–orbit coupling rest on a further run, with no atom moved and the spins started along c. All the others leave it out.", "The magnetic orders were compared without spin–orbit coupling, which is strong on Ir, and can change which is lowest."], "caution": "Some of these results are doubtful; see the notes after them.", "structure": {"cell": {"a": 5.082, "c": 10.805}, "sites": [["Sr", "2b", 0, 0, 0], ["Ge", "2c", "1/3", "2/3", 0.25], ["Ir", "2d", "2/3", "1/3", 0.25], ["O", "12i", 0.0042, 0.3779, 0.1524]], "relaxed_in": "r²SCAN", "starting_structure": "a calculated one from the Alexandria database"}, "values": {"magnetic_order": "antiferromagnetic", "net_moment_μB_per_formula_unit": 0.0, "site_moments_μB": {"Ir": [1.08, -1.08], "O": [0.17, -0.17]}, "with_spin_orbit": {"sizes_of_spin_moments_μB": {"Ir": 1.01, "O": 0.16}}, "without_it_on_the_same_k_points": {"sizes_of_spin_moments_μB": {"Ir": 1.08, "O": 0.17}}, "list_of_orders": [{"order": "the ground state's order (spins opposed in 2/3 of the Ir–Ir pairs at 5.08 Å and 1/3 at 6.15 Å)", "energy_meV_per_magnetic_atom": -55}, {"order": "spins opposed in 2/3 of the Ir–Ir pairs at 5.08 Å and half at 6.15 Å", "energy_meV_per_magnetic_atom": -55}, {"order": "spins opposed in 2/3 of the Ir–Ir pairs at 5.08 Å and 2/3 at 6.15 Å", "energy_meV_per_magnetic_atom": -54}, {"order": "spins opposed in none of the Ir–Ir pairs at 5.08 Å and all at 6.15 Å", "energy_meV_per_magnetic_atom": -3.1}, {"order": "parallel spins", "energy_meV_per_magnetic_atom": 0}]}, "ground_state": {"method": "r²SCAN", "program": "dft", "energy_above_hull_meV_per_atom": 4}, "notes_on_the_results": {"notes": ["By their coarse meshes of k-points, the list's energies can be several meV off.", "The magnetic order is undecided, since the states that were compared may fill their orbitals differently. The values are for the one that ends lowest. Spins are opposed in 2/3 of the Ir–Ir pairs at 5.08 Å and in 1/3 at 6.15 Å. The spins form (100) layers 1.5 to 2.9 Å apart, two up and two down.", "This is the lowest state found from seven collinear starts. The list's distances and energies, per Ir, are from rougher runs with fewer k-points, on the structure relaxed from parallel spins. With the two compared states relaxed and with the full k-points, this state lies 57 meV per Ir below parallel spins. The list leaves out further states, from −1.5 up. In the list, the state at 0 is a metal.", "This order drops a symmetry axis through the Ir ions, whose partly filled d level can then take a filling of its orbitals that parallel spins may have missed. So its difference from parallel spins may not be a coupling of the spins, and the order is in doubt.", "Without a U, the gap in r²SCAN of a compound with moments on an open d shell can be several times too narrow."]}}